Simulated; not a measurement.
{"formula": "Mn7C3", "space_group": "Pnma", "property": "altermagnetism and spin splitting", "method": {"name": "r²SCAN", "program": "dft", "known_error": "Its classing of a given order agreed with a second analysis for all 137 antiferromagnets in our tests, so it is as sure as the calculated order and structure."}, "notes": ["The remaining notes are on the crystal's structure and ground state.", "r²SCAN can give a metal moments that are too large, or that the real one lacks, and can choose the wrong order.", "r²SCAN's large moments on Mn made several metals' volumes over 5% too large in our tests."], "caution": "The crystal's structure or ground state is in some doubt; see the notes after the results.", "values": {"is_altermagnet": false, "largest_spin_moment_within_a_sphere_μB": 3.1, "best_other_order_less_best_altermagnet_meV_per_magnetic_atom": -87}, "structure": {"cell": {"a": 4.76, "b": 7.096, "c": 12.116}, "sites": [["Mn", "4c", 0.0843, 0.25, 0.1271], ["Mn", "4c", 0.2825, 0.25, 0.6943], ["Mn", "4c", 0.2703, 0.25, 0.9117], ["Mn", "8d", 0.0659, 0.0643, 0.307], ["Mn", "8d", 0.2505, 0.564, 0.0155], ["C", "4c", 0.468, 0.25, 0.0623], ["C", "8d", 0.0475, 0.0262, 0.86]], "relaxed_in": "r²SCAN", "starting_structure": "a measured one from the Crystallography Open Database"}, "ground_state": {"method": "r²SCAN", "program": "dft", "energy_above_hull_meV_per_atom": 86, "magnetic_order": "antiferromagnetic"}, "notes_on_the_results": {"notes": ["In the calculated order, spins are opposed in all of the Mn2–Mn5 pairs at 2.54 Å and in all of the Mn1–Mn4 pairs at 2.55 Å. An element's sites are numbered as they come in the structure. The real crystal's pattern can be another.", "It isn't an altermagnet, since an inversion takes one spin's atoms to the other's, which makes the two spins' bands the same at every k-point. Of the orders that were searched, the best altermagnet lies 87 meV per Mn higher. That compares the best order of each sort on the structure and k-points of the search's rougher runs, and so leaves out what each gains by relaxing. The two oppose about the same shares of the near pairs of spins, so a list of orders by those shares may show them as one.", "The remaining notes are on the crystal's structure and ground state.", "Its volume ends 8% larger than in the measured structure from which it began, which is beyond the usual error."]}}